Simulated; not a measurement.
{"formula": "RaCuFeF7", "space_group": "C2", "property": "altermagnetism and spin splitting", "method": {"name": "r²SCAN+U (U = 3 eV on Cu and 2.5 eV on Fe)", "program": "dft", "known_error": "Its classing of a given order agreed with a second analysis for all 137 antiferromagnets in our tests, so it is as sure as the calculated order and structure."}, "notes": ["In the calculated order, spins are opposed in all of the Cu–Fe pairs at 3.21 Å and in all of the Cu–Cu pairs at 3.53 Å. The real crystal's pattern can be another.", "The values leave out spin–orbit coupling.", "The remaining notes are on the crystal's structure and ground state.", "Nearly all the compounds of Ra from which the hull is built are copies of like elements' compounds, so a missing competing phase is likelier than usual.", "In our tests on five chlorides and bromides, the gap in r²SCAN with a U was up to 1.5 eV too narrow. We have tested no fluoride, whose gap may be several eV too narrow.", "r²SCAN+U can choose the wrong magnetic order, or give one to a crystal that really has none.", "Where Cu is beyond divalent, the gap and the moments can be false: r²SCAN with a U gave both to LaCuO₃, whose films are paramagnetic metals (Wang et al., arXiv:2504.07369, 2025)."], "values": {"is_altermagnet": false, "largest_spin_moment_within_a_sphere_μB": 4.03, "best_other_order_less_best_altermagnet_meV_per_magnetic_atom": -1.4}, "structure": {"cell": {"a": 10.83, "b": 10.091, "c": 5.702, "beta": 118.8}, "sites": [["Ra", "2a", 0, 0, 0], ["Ra", "2b", 0, 0.3732, 0.5], ["Cu", "4c", 0.1843, 0.5849, 0.1304], ["Fe", "4c", 0.1916, 0.7955, 0.6421], ["F", "2a", 0, 0.5091, 0], ["F", "2b", 0, 0.8759, 0.5], ["F", "4c", 0.1246, 0.7447, 0.2737], ["F", "4c", 0.1267, 0.2311, 0.2561], ["F", "4c", 0.1328, 0.6363, 0.7444], ["F", "4c", 0.1349, 0.143, 0.7613], ["F", "4c", 0.2455, 0.8918, 0.9725], ["F", "4c", 0.2482, 0.963, 0.531]], "relaxed_in": "r²SCAN+U (U = 3 eV on Cu and 2.5 eV on Fe)", "starting_structure": "a guess, made by putting other elements into another crystal's structure, with its cell estimated from like compounds, by learned potentials and a fit to DFT's volumes"}, "ground_state": {"method": "r²SCAN+U", "program": "dft", "energy_above_hull_meV_per_atom": 0, "magnetic_order": "antiferromagnetic"}, "notes_on_the_results": {"notes": ["It isn't an altermagnet, since a translation takes one spin's atoms to the other's, which makes the two spins' bands the same at every k-point. Of the orders that were searched, the best altermagnet lies 1.4 meV per Cu or Fe atom higher. That compares the best order of each sort on the structure and k-points of the search's rougher runs, and so leaves out what each gains by relaxing."]}}